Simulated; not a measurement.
{"formula": "Sc3Rh2PtGa3", "space_group": "P-62m", "property": "optical response and colour of a metal", "method": {"name": "r²SCAN", "program": "dft", "known_error": "In our tests on 21 metals, its reflectance near 633 nm missed the measured one by 4 percentage points in the median, but by 19 to 28 in copper, TiN and AuAl₂, and in an earlier test by 38 in VN."}, "notes": ["The spectrum is that of independent particles, without local fields or spin–orbit coupling. The free electrons' damping isn't calculated, but taken as 0.1 eV. The transitions between bands are smeared by 0.1 eV, and their lifetimes, which would smooth peaks and dips, are left out.", "A reflectance is a flat surface's at normal incidence, and the colour is that of its mirror reflection in daylight. They and ε are means over polarisations. The film is free-standing and has that mean ε, and the sunlight is AM1.5G. The sphere is far smaller than the wavelength, and a value for a range is a mean over photon energy. The dip is the lowest clear local minimum from 390 to 750 nm, and its place is only rough.", "The lowest plasmon is taken as the first energy at which ε₁ rises through zero with an ε₂ under 2, or under 5 if that zero is sharp. The strongest peak of energy loss can lie far higher. Over 8 eV ε₁ often grazes zero, so the plasmon can be many eV wide, and another zero could have counted. Its energy hasn't been tested against measurement."], "structure": {"cell": {"a": 7.073, "c": 3.523}, "sites": [["Sc", "3f", 0.4016, 0, 0], ["Rh", "2d", "1/3", "2/3", 0.5], ["Pt", "1a", 0, 0, 0], ["Ga", "3g", 0.731, 0, 0.5]], "relaxed_in": "r²SCAN", "starting_structure": "a calculated one from the Open Quantum Materials Database"}, "values": {"unscreened_plasma_energy_of_free_electrons_eV": 3.67, "least_unscreened_plasma_energy_over_polarisations_eV": 3.14, "polarisation_of_plasmon_and_onset": "along c", "lowest_plasmon_eV": 12.34, "interband_onset_eV": null, "reflectance_percent": {"450 nm": 50, "550 nm": 50, "633 nm": 44, "650 nm": 44}, "permittivity_at_633_nm": {"ε1": 3.4, "ε2": 14}, "dip_in_reflectance": {"wavelength_nm": 640, "reflectance_percent": 44}, "interband_ε2": {"0.5 eV": 70, "0.75 eV": 55, "1 eV": 45, "1.25 eV": 26, "1.5 eV": 19, "2 eV": 15, "3 eV": 16, "5 eV": 8.3}, "colour_CIELAB": {"L*": 75, "a*": -3, "b*": -2, "C*": 4}, "sunlight_absorbed_by_an_opaque_piece_percent": 41, "daylight_through_a_10_nm_film_percent": 25, "width_of_hyperbolic_range_eV": 0.0, "absorption_of_a_small_sphere_in_water_um2_per_um3": {"400 to 700 nm": 15, "700 to 1350 nm": 6.3}, "mean_interband_ε2_from_800_to_2500_nm": 41}, "ground_state": {"method": "r²SCAN", "program": "dft", "energy_above_hull_meV_per_atom": 47, "magnetic_order": "none"}, "notes_on_the_results": {"notes": ["The free electrons' plasma energy is 3.67 eV (3.1 across c and 4.6 along c). The plasmon is given for light polarised along c, where the crystal conducts best. That polarisation's ε₁ first rises through zero at 1.80 eV, but with an ε₂ of 12 that is too damped to count as a plasmon. The lowest zero that is sharp, or has little loss, is the plasmon at 12.34 eV.", "Up to 8 eV, the mean ε₂ of the transitions between bands has a local peak of 19 at 2.3 eV. For light polarised along c, the ε₂ of the transitions between bands is already over 1 at 0.3 eV, the lowest energy that is looked at, so no onset is given. A clear window, in which it stays under 1 just above the plasmon, is looked for only where the plasmon lies under 5 eV.", "Between 0.5 and 5 eV, a small sphere of it in water absorbs with its most prominent peak at 1.77 eV, where its cross-section for each volume is 14 μm² per μm³ and ε is −0.85 + 11i for the polarisation that absorbs most. By 5 eV that cross-section has risen further, to 62. The sphere's plasmon needs ε₁ near −3.5 and a small ε₂.", "From 3.61 eV to 3.94 eV, ε₁ is negative for one polarisation and positive for another, and that is the widest of several such stretches. But to count as hyperbolic it has to be larger in size than ε₂ in both, and no such range is 0.05 eV wide. Within that stretch it comes nearest at 3.84 eV, where ε is −1.2 + 10i across c and 1.3 + 12i along c."]}, "run_times": {"this_property": ["r²SCAN single point with independent-particle optics (9 atoms, 432 k-points, 140 bands, k·p interpolation between the k-points): 1.7 min on 4 vCPUs (AMD EPYC)."]}}